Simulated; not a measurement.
{"formula": "BaSrMgSn", "space_group": "F-43m", "property": "band gap", "method": {"name": "HSE06, without phonons or spin–orbit coupling, but for the values that name the coupling", "program": "dft", "known_error": "In our tests HSE06 closed several narrow gaps, of up to 0.3 eV, and an optical one of 0.75 eV. A zero can also be false where the real crystal has a lower symmetry."}, "structure": {"cell": {"a": 8.346}, "sites": [["Ba", "4a", 0, 0, 0], ["Sr", "4b", 0.5, 0.5, 0.5], ["Mg", "4c", 0.25, 0.25, 0.25], ["Sn", "4d", 0.75, 0.75, 0.75]], "relaxed_in": "r²SCAN", "starting_structure": "a calculated one from the Alexandria database"}, "values": {"band_gap_eV": 0.0, "band_gap_with_spin_orbit_eV": 0.0}, "ground_state": {"method": "r²SCAN", "program": "dft", "energy_above_hull_meV_per_atom": 147, "band_gap_eV": 0.0, "band_gap_with_spin_orbit_eV": 0.0, "magnetic_order": "none"}, "notes_on_the_results": {"notes": ["The valence and conduction bands overlap, by at least 0.18 eV.", "When HSE06 is made self-consistent with spin–orbit coupling, any gap is still under 0.05 eV."]}, "run_times": {"this_property": ["HSE06 single point with band energies (4 atoms, 5×5×5 k-mesh, bands at 5 k-points): 10 s on 16 vCPUs (AMD EPYC).", "HSE06+SOC single point with band energies (4 atoms, 5×5×5 k-mesh, bands at 3 k-points): 60 s on 16 vCPUs (AMD EPYC).", "Together these used 19 vCPU-minutes."]}}